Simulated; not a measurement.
{"formula": "AgPaSiO5", "space_group": "C2/c", "property": "refractive index and optical absorption", "method": {"name": "r²SCAN by independent particles, moved to HSE06's gap, without excitons, local fields, phonons or spin–orbit coupling", "program": "dft", "known_error": "In our tests on 54 crystals with direct gaps over 1.2 eV, it missed the refractive index measured below the gap by 3% on average, while Abbe numbers were about a quarter too high, and absorption near the edge was often only half the measured."}, "notes": ["If p, d or f levels of Pa form a band edge, spin–orbit coupling mixes them, which can brighten a weak or forbidden transition, though not one that parity forbids, and can shrink the spread between polarisations. r²SCAN misplaces the f levels of Pa, so the transitions from or to them are unreliable.", "The onsets share the error of HSE06's gap. In our three tests on gaps that end in an empty f level, HSE06 without spin–orbit coupling lay 0 to 1.1 eV above the measured optical gap.", "Coordinates of k are in the reciprocal axes of the conventional cell.", "The remaining notes are on the crystal's structure and ground state.", "Few compounds of Pa have been made, so a missing competing phase is likelier than usual.", "Where empty 5f levels set the gap, that in r²SCAN can be far narrower than a hybrid functional's, and we haven't tested it against measurement.", "With spin–orbit coupling a gap in r²SCAN is usually too narrow, so it needn't be nearer the real one than the gap without."], "caution": "Some of these results are doubtful; see the notes after them.", "structure": {"cell": {"a": 7.52, "b": 8.918, "c": 8.167, "beta": 117.95}, "sites": [["Ag", "4e", 0, 0.0793, 0.25], ["Pa", "4c", 0.25, 0.25, 0], ["Si", "4e", 0, 0.42, 0.25], ["O", "4e", 0, 0.831, 0.25], ["O", "8f", 0.0507, 0.3081, 0.1186], ["O", "8f", 0.1927, 0.4736, 0.8755]], "relaxed_in": "r²SCAN", "starting_structure": "a calculated one from the Alexandria database"}, "values": {"refractive_index_at_long_wavelengths": 1.85, "electronic_permittivity": 3.42, "refractive_index_at_589_nm": 1.88, "refractive_index_at_589_nm_by_polarisation": {"at 17° from a": 1.85, "along b": 1.89, "at 45° from c": 1.91}, "birefringence_at_long_wavelengths": 0.054, "birefringence_at_589_nm": 0.059, "abbe_number": 36, "onset_of_direct_absorption_at_1_per_μm_eV": 4.65, "onset_above_band_gap_eV": 0.14, "onset_of_direct_absorption_at_10_per_μm_eV": 5.01, "direct_absorption_at_589_nm_per_μm": 0, "efficiency_of_an_ideal_solar_cell_0.5_μm_thick_by_direct_absorption_percent": 0.0}, "ground_state": {"method": "r²SCAN", "program": "dft", "energy_above_hull_meV_per_atom": 32, "magnetic_order": "none"}, "notes_on_the_results": {"notes": ["Every transition is moved up by 1.67 eV, which makes the least direct gap 4.57 eV, as in HSE06. The band gap in HSE06 is 4.51 eV, and without phonons nothing is absorbed between the two.", "The transition across r²SCAN's least direct gap, at a point near k = (0.6, 0.19, 0.06), is forbidden or nearly so: its Kane energy 2|p|²/m is under 0.01 eV. No transition at that point up to 3.0 eV higher has a mean Kane energy of 1 eV.", "Some polarisation reaches 1 per μm at 4.61 eV, and at 4.92 eV all of them do, a spread of 0.31 eV. The first polarisation lies along b and the last at 23° from c, 90° apart. In between, the strongest absorption falls back to 1.7 per μm, at 4.78 eV.", "Up to 12 eV, the mean ε₂, smoothed by 0.1 eV, has peaks of 2.0 at 5.3 eV, 1.6 at 6.1 eV, 3.9 at 9.1 eV and 3.7 at 11.1 eV.", "Spin–orbit coupling, which is left out, narrows the least direct gap by 0.16 eV, and may move the onsets by as much."]}, "run_times": {"this_property": ["HSE06 single point with band energies (16 atoms, 45 k-points, bands at 7 k-points): 2.1 min on 16 vCPUs (Intel Xeon).", "r²SCAN single point with independent-particle optics (16 atoms, 100 k-points, 141 bands, k·p interpolation between the k-points): 1.8 min on 4 vCPUs (Intel Xeon).", "r²SCAN single point with independent-particle optics (16 atoms, 100 k-points, 1 k-point for the optics, 51 empty bands): 42 s on 4 vCPUs (Intel Xeon).", "Together these used 44 vCPU-minutes."]}}